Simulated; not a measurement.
{"formula": "TiOBr", "space_group": "Pmmn", "property": "the gap and the moments in a hybrid functional", "method": {"name": "a hybrid functional, starting from the crystal as relaxed in r²SCAN+U+rVV10 (U = 1.4 eV on Ti)", "program": "dft", "settings": {"hybrid": "PBE0"}, "run_in": "PBE0", "as_run": ["The DFT code calculated the crystal as relaxed in r²SCAN+U+rVV10, with no atom moved and in its magnetic order, in PBE0, which has 25% exact exchange at every range, with the rest of exchange and correlation from PBE."], "in_general": "Bands and any moments are made self-consistent in the hybrid from the ground state's magnetic order, with atoms held and without spin–orbit coupling. The less a crystal screens, the more exact exchange it needs. In our tests against 125 nonmagnetic solids' measured gaps, HSE06 was mostly nearer where PBE0 gave under 5 eV, which averaged 0.5 too wide. PBE0 was nearer above. Beyond 6.5 eV both fell short. The DFT code gives the levels and the moments, and our own scripts find the band edges among them."}, "values": {"band_gap_by_PBE0_in_eV": 2.99}, "structure": {"origin_choice": 2, "cell": {"a": 3.522, "b": 3.777, "c": 8.505}, "sites": [["Ti", "2a", 0.25, 0.25, 0.1106], ["O", "2b", 0.25, 0.75, 0.0495], ["Br", "2b", 0.25, 0.75, 0.6706]], "relaxed_in": "r²SCAN+U+rVV10 (U = 1.4 eV on Ti)", "starting_structure": "a measured one from the Crystallography Open Database"}, "notes_on_the_results": {"notes": ["The DFT code calculated the crystal as relaxed in r²SCAN+U+rVV10, with no atom moved and in its magnetic order, in PBE0, which has 25% exact exchange at every range, with the rest of exchange and correlation from PBE.", "Band gap (PBE0): 2.99 eV, indirect. The least direct gap is 3.11 eV. That is in the zone of the magnetic cell, which is twice as large as the crystal's primitive cell and folds its bands. r²SCAN+U+rVV10's own gap is 1.30 eV, and its least direct gap is 1.41 eV.", "Moments in PBE0: Ti 0.68 (0.68 before) μB, with a net moment of 0.00 μB per formula unit."]}, "run_times": {"this_calculation": ["PBE0 single point with band energies (12 atoms, 36 k-points, bands at 5 k-points, spin-polarised): 31 s on 16 vCPUs (AMD EPYC)."]}}